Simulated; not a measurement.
{"pair": "Cr–Tc", "atomic_numbers": [24, 43], "series": ["Short-range repulsion between Cr and another atom", "Short-range repulsion between Tc and another atom"], "about": "The energy of two neutral atoms as they're pushed together, over that of the separate atoms in the same method. It sets how an ion scatters and slows in plasma etching, sputtering and implantation. Each value is that of the lowest electronic state found with the nuclei at rest. A real collision can be too fast to stay in that state, and can eject electrons, and in a solid the neighbours change the last few eV.", "method": "All-electron calculations in PySCF, spin-unrestricted, with scalar relativity (spin-free X2C), Gaussian nuclei, density fitting and no spin–orbit coupling. The basis is Dyall's uncontracted all-electron triple-zeta one, to which we added even-tempered diffuse functions, and d and f functions in its gaps. It has no counterpoise correction. Of the functionals, r²SCAN is the main one, and only ωB97M-V has a term for dispersion.", "search": "At each distance r²SCAN searched the spins and the numbers of filled σ, π, δ and φ orbitals, in the like double-zeta basis, with real orbitals and the symmetry C2v. It moved one electron at a time, tried the neighbouring distances' configurations and orbitals, and tried opposite spins on the two atoms. The other methods ranked up to twelve of its configurations within 2 eV of its lowest, in that basis. Its own lowest few and each of theirs were then run in the triple-zeta basis, where each method gives its lowest. They all start from r²SCAN's orbitals, so they can miss a state that it puts higher or lacks, as where Hartree–Fock would part the two spins further, or slide into another of the same symmetry. No solution's stability was tested, so one may be a saddle point, and too high. For each free atom, up to eight within 2 eV were run in every method. A d-block atom was also run from every high-spin filling of its s and d orbitals, and of their hybrids. Under about 100 eV, Hartree–Fock then made a like search of its own for the pair, and gives the lower of its two results. MP2 and CCSD(T) weren't run on that search's states. Since r²SCAN doesn't keep Tc's d⁵s², every method, with MP2 and CCSD(T), was also run under about 15 eV from the free atoms' Hartree–Fock orbitals, with Tc in that state and any spins opposed, and gives its lowest result.", "correlated_methods": "CCSD(T) is unrestricted MP2 in the triple-zeta basis, plus the difference between CCSD(T) and MP2 in the double-zeta one, without its highest empty orbitals. For the pair it's the lowest over the configurations that are lowest in r²SCAN, ωB97M-V or MP2. A run with an amplitude over 0.6 has broken down, and isn't counted, for the pair or for an atom. CCSD(T) also needs the same Hartree–Fock determinant in both bases. So under 100 eV it isn't given where a jump in the difference between their MP2 correlation energies suggests otherwise, as at about 0.2% of points. MP2 and CCSD(T) correlate the outer 29 of the 67 electrons, and are given only at distances where a gap still lies between those and the rest. In MP2 tests of four heavy pairs that freeze shallow shells, that raised the repulsion by up to 4% at 20 to 110 eV, and by up to 16% at a few eV.", "formulas": "ZBL, Kr–C and Molière aren't calculations of this pair. They're the general screened Coulomb formulas that simulators of sputtering and implantation use, with the last two on Firsov's screening length, as in SDTrimSP's manual (Mutzke et al., report IPP 2019-02).", "numerical_checks": "A sample of 89 pairs was searched again, about twice as widely. Atoms with open d shells are the hardest to search, and there is one such atom in 39 of those pairs, and two in 14. Of the sample's 1845 distances, the second search was over 0.05 eV lower at 5 (at worst by 0.08 eV, for Mg–La at 2.2 Å, or 4% of its energy of 2.11 eV), and the first at 4 (at worst by 0.12 eV, for Br–Zr at 2 Å, or 7.1% of its energy of -1.67 eV). At 24 test geometries of 12 pairs, a much finer grid, exact integrals on the same density, and dropping fewer nearly dependent functions each moved r²SCAN's repulsion by at most 0.004 eV, and at most 0.7%.", "lab_check": "This sort of pair hasn't been checked against measurements, which we have only for pairs of noble gases. Pairs of noble gases missed our check against 26 curves of 14 pairs, which were fitted to the scattering of fast beams between 1954 and 1974, and mostly come from one review (Leonas, Sov. Phys. Usp. 15, 266 (1973)). At the middles of those curves, from 0.4 to 78 eV, r²SCAN's closest approach is off by a mean 5.4% (the mark was 5%, the signed mean is +3.7% and the worst 13%), CCSD(T)'s by 5.4% and the ZBL formula's by 9.7%. In its changes between pairs, of a mean 0.61 Å, r²SCAN is off by 21% (the mark was a third), with the right sign in 219 of the 222 over 0.1 Å.", "doubts": ["Some of these results are doubtful; see the notes after them."], "free_atoms_in_r²SCAN": {"Cr": {"spin": 6, "highest_filled_level_eV": -3.82}, "Tc": {"spin": 5, "highest_filled_level_eV": -3.62}}, "energies_eV": [{"distance_Å": 0.25, "r²SCAN": 10538.4, "LDA": 10513.9, "PBE0": 10532.2, "ωB97M-V": 10537.2, "Hartree–Fock": 10548.2, "ZBL": 10668.9, "Kr–C": 10459.5, "Molière": 10484.7}, {"distance_Å": 0.3, "r²SCAN": 6926.8, "LDA": 6906.6, "PBE0": 6922.3, "ωB97M-V": 6926.0, "Hartree–Fock": 6938.2, "MP2": 6933.1, "CCSD(T)": 6934.0, "ZBL": 6908.0, "Kr–C": 6815.1, "Molière": 7080.0}, {"distance_Å": 0.35, "r²SCAN": 4622.3, "LDA": 4606.0, "PBE0": 4619.1, "ωB97M-V": 4621.7, "Hartree–Fock": 4632.0, "MP2": 4625.6, "CCSD(T)": 4626.9, "ZBL": 4669.4, "Kr–C": 4624.6, "Molière": 5002.9}, {"distance_Å": 0.4, "r²SCAN": 3220.7, "LDA": 3207.2, "PBE0": 3218.8, "ωB97M-V": 3220.6, "Hartree–Fock": 3231.3, "MP2": 3222.8, "CCSD(T)": 3224.9, "ZBL": 3264.2, "Kr–C": 3237.2, "Molière": 3649.7}, {"distance_Å": 0.45, "r²SCAN": 2311.3, "LDA": 2299.4, "PBE0": 2309.5, "ωB97M-V": 2311.1, "Hartree–Fock": 2320.6, "MP2": 2313.0, "CCSD(T)": 2314.6, "ZBL": 2344.3, "Kr–C": 2323.3, "Molière": 2724.4}, {"distance_Å": 0.5, "r²SCAN": 1693.4, "LDA": 1682.8, "PBE0": 1691.5, "ωB97M-V": 1693.1, "Hartree–Fock": 1700.4, "MP2": 1694.8, "CCSD(T)": 1696.0, "ZBL": 1721.3, "Kr–C": 1702.2, "Molière": 2068.4}, {"distance_Å": 0.6, "r²SCAN": 956.7, "LDA": 948.8, "PBE0": 955.7, "ωB97M-V": 956.9, "Hartree–Fock": 963.9, "MP2": 957.9, "CCSD(T)": 959.2, "ZBL": 977.3, "Kr–C": 960.6, "Molière": 1235.7}, {"distance_Å": 0.7, "r²SCAN": 525.9, "LDA": 519.4, "PBE0": 524.8, "ωB97M-V": 525.4, "Hartree–Fock": 531.8, "MP2": 524.7, "CCSD(T)": 526.4, "ZBL": 584.7, "Kr–C": 571.0, "Molière": 762.9}, {"distance_Å": 0.8, "r²SCAN": 290.4, "LDA": 285.2, "PBE0": 289.7, "ωB97M-V": 290.0, "Hartree–Fock": 296.3, "MP2": 288.6, "CCSD(T)": 290.6, "ZBL": 363.6, "Kr–C": 352.9, "Molière": 481.6}, {"distance_Å": 0.9, "r²SCAN": 164.7, "LDA": 160.3, "PBE0": 164.3, "ωB97M-V": 164.5, "Hartree–Fock": 171.4, "MP2": 162.5, "CCSD(T)": 164.9, "ZBL": 233.1, "Kr–C": 224.6, "Molière": 309.0}, {"distance_Å": 1.0, "r²SCAN": 94.97, "LDA": 90.9, "PBE0": 94.84, "ωB97M-V": 94.97, "Hartree–Fock": 102.6, "MP2": 91.99, "CCSD(T)": 95.13, "ZBL": 153.1, "Kr–C": 146.2, "Molière": 200.8}, {"distance_Å": 1.1, "r²SCAN": 54.52, "LDA": 50.59, "PBE0": 54.64, "ωB97M-V": 54.74, "Hartree–Fock": 63.28, "MP2": 50.36, "CCSD(T)": 54.61, "ZBL": 102.7, "Kr–C": 96.76, "Molière": 131.9}, {"distance_Å": 1.2, "r²SCAN": 30.4, "LDA": 26.4, "PBE0": 30.75, "ωB97M-V": 30.84, "Hartree–Fock": 39.88, "MP2": 24.6, "CCSD(T)": 30.34, "ZBL": 70.21, "Kr–C": 64.91, "Molière": 87.3}, {"distance_Å": 1.3, "r²SCAN": 15.75, "LDA": 11.8, "PBE0": 16.16, "ωB97M-V": 16.32, "Hartree–Fock": 25.64, "MP2": 8.295, "CCSD(T)": 15.83, "ZBL": 48.8, "Kr–C": 43.99, "Molière": 58.2}, {"distance_Å": 1.4, "r²SCAN": 7.183, "LDA": 3.328, "PBE0": 7.764, "ωB97M-V": 7.947, "Hartree–Fock": 17.09, "MP2": 0.054, "CCSD(T)": 7.292, "ZBL": 34.45, "Kr–C": 30.06, "Molière": 39.03}, {"distance_Å": 1.5, "r²SCAN": 2.475, "LDA": -1.332, "PBE0": 3.24, "ωB97M-V": 3.464, "Hartree–Fock": 12.0, "MP2": -3.753, "CCSD(T)": 2.483, "ZBL": 24.66, "Kr–C": 20.68, "Molière": 26.31}, {"distance_Å": 1.6, "r²SCAN": 0.108, "LDA": -3.628, "PBE0": 0.913, "ωB97M-V": 1.175, "Hartree–Fock": 8.793, "MP2": 1.096, "CCSD(T)": 0.28, "ZBL": 17.89, "Kr–C": 14.31, "Molière": 17.81}, {"distance_Å": 1.8, "r²SCAN": -1.462, "LDA": -4.65, "PBE0": -0.769, "ωB97M-V": -0.482, "Hartree–Fock": 4.925, "MP2": 0.577, "CCSD(T)": -1.274, "ZBL": 9.742, "Kr–C": 6.941, "Molière": 8.259}], "closest_approach": {"about": "The turning point of a head-on collision with that energy in the centre-of-mass frame, by interpolating each method's energies.", "values": [{"energy_eV": 1, "distance_Å": {"r²SCAN": 1.552, "LDA": 1.442, "PBE0": 1.595, "ωB97M-V": 1.612, "MP2": 1.71, "CCSD(T)": 1.558, "ZBL": 2.669, "Kr–C": 2.353, "Molière": 2.365}, "formulas'_errors_in_%_of_r²SCAN's_distance": {"ZBL": 72.0, "Kr–C": 51.6, "Molière": 52.4}, "of_the_methods_but_Hartree–Fock": {"spread_in_%_of_r²SCAN's_distance": 17.3, "against_ZBL": "all stop the atoms closer together"}}, {"energy_eV": 3, "distance_Å": {"r²SCAN": 1.485, "LDA": 1.405, "PBE0": 1.508, "ωB97M-V": 1.515, "MP2": 1.355, "CCSD(T)": 1.485, "ZBL": 2.228, "Kr–C": 2.037, "Molière": 2.068}, "formulas'_errors_in_%_of_r²SCAN's_distance": {"ZBL": 50.0, "Kr–C": 37.2, "Molière": 39.3}, "of_the_methods_but_Hartree–Fock": {"spread_in_%_of_r²SCAN's_distance": 10.8, "against_ZBL": "all stop the atoms closer together"}}, {"energy_eV": 10, "distance_Å": {"r²SCAN": 1.36, "LDA": 1.317, "PBE0": 1.367, "ωB97M-V": 1.369, "Hartree–Fock": 1.558, "MP2": 1.286, "CCSD(T)": 1.362, "ZBL": 1.791, "Kr–C": 1.699, "Molière": 1.75}, "formulas'_errors_in_%_of_r²SCAN's_distance": {"ZBL": 31.7, "Kr–C": 24.9, "Molière": 28.6}, "of_the_methods_but_Hartree–Fock": {"spread_in_%_of_r²SCAN's_distance": 6.1, "against_ZBL": "all stop the atoms closer together"}}, {"energy_eV": 30, "distance_Å": {"r²SCAN": 1.202, "LDA": 1.181, "PBE0": 1.204, "ωB97M-V": 1.205, "Hartree–Fock": 1.264, "MP2": 1.175, "CCSD(T)": 1.202, "ZBL": 1.441, "Kr–C": 1.401, "Molière": 1.467}, "formulas'_errors_in_%_of_r²SCAN's_distance": {"ZBL": 19.9, "Kr–C": 16.5, "Molière": 22.0}, "of_the_methods_but_Hartree–Fock": {"spread_in_%_of_r²SCAN's_distance": 2.5, "against_ZBL": "all stop the atoms closer together"}}, {"energy_eV": 100, "distance_Å": {"r²SCAN": 0.991, "LDA": 0.983, "PBE0": 0.99, "ωB97M-V": 0.991, "Hartree–Fock": 1.005, "MP2": 0.986, "CCSD(T)": 0.991, "ZBL": 1.107, "Kr–C": 1.092, "Molière": 1.167}, "formulas'_errors_in_%_of_r²SCAN's_distance": {"ZBL": 11.7, "Kr–C": 10.2, "Molière": 17.8}, "of_the_methods_but_Hartree–Fock": {"spread_in_%_of_r²SCAN's_distance": 0.8, "against_ZBL": "all stop the atoms closer together"}}, {"energy_eV": 300, "distance_Å": {"r²SCAN": 0.794, "LDA": 0.791, "PBE0": 0.794, "ωB97M-V": 0.794, "Hartree–Fock": 0.798, "MP2": 0.793, "CCSD(T)": 0.795, "ZBL": 0.843, "Kr–C": 0.835, "Molière": 0.907}, "formulas'_errors_in_%_of_r²SCAN's_distance": {"ZBL": 6.1, "Kr–C": 5.1, "Molière": 14.2}, "of_the_methods_but_Hartree–Fock": {"spread_in_%_of_r²SCAN's_distance": 0.4, "against_ZBL": "all stop the atoms closer together"}}, {"energy_eV": 1000, "distance_Å": {"r²SCAN": 0.592, "LDA": 0.591, "PBE0": 0.592, "ωB97M-V": 0.592, "Hartree–Fock": 0.594, "MP2": 0.593, "CCSD(T)": 0.593, "ZBL": 0.596, "Kr–C": 0.593, "Molière": 0.643}, "formulas'_errors_in_%_of_r²SCAN's_distance": {"ZBL": 0.6, "Kr–C": 0.1, "Molière": 8.6}, "of_the_methods_but_Hartree–Fock": {"spread_in_%_of_r²SCAN's_distance": 0.3, "against_ZBL": "all stop the atoms closer together"}}, {"energy_eV": 3000, "distance_Å": {"r²SCAN": 0.4104, "LDA": 0.4097, "PBE0": 0.4103, "ωB97M-V": 0.4104, "Hartree–Fock": 0.4109, "MP2": 0.4105, "CCSD(T)": 0.4106, "ZBL": 0.4124, "Kr–C": 0.4112, "Molière": 0.4332}, "formulas'_errors_in_%_of_r²SCAN's_distance": {"ZBL": 0.5, "Kr–C": 0.2, "Molière": 5.6}, "of_the_methods_but_Hartree–Fock": {"spread_in_%_of_r²SCAN's_distance": 0.2, "against_ZBL": "all stop the atoms closer together"}}]}, "momentum_transfer_cross_section": {"about": "The classical scattering integral of 1 − cos θ over the impact area, at that energy in the centre-of-mass frame, by our own quadrature. A calculated curve counts only where it's positive, so the pair's attraction is left out. The nuclear stopping is the energy that the moving atom loses to one at rest, integrated over the impact area, and so is that area times half its loss in a head-on collision. It's for the elements' mean masses, and leaves out electronic stopping.", "values": [{"energy_eV": 100, "area_Å²": {"r²SCAN": 3.52, "LDA": 3.46, "PBE0": 3.51, "ωB97M-V": 3.51, "CCSD(T)": 3.52, "ZBL": 4.52, "Kr–C": 4.37, "Molière": 4.92}, "formulas'_errors_in_%_of_r²SCAN's_area": {"ZBL": 28.5, "Kr–C": 24.4, "Molière": 40.1}, "nuclear_stopping": {"Cr on Tc": {"energy_in_the_laboratory_eV": 153, "eV_Å²": {"r²SCAN": 244.0, "ZBL": 313.0}}, "Tc on Cr": {"energy_in_the_laboratory_eV": 288, "eV_Å²": {"r²SCAN": 459.0, "ZBL": 590.0}}}}, {"energy_eV": 300, "area_Å²": {"r²SCAN": 2.32, "LDA": 2.3, "PBE0": 2.31, "ωB97M-V": 2.31, "CCSD(T)": 2.32, "ZBL": 2.69, "Kr–C": 2.64, "Molière": 3.08}, "formulas'_errors_in_%_of_r²SCAN's_area": {"ZBL": 16.1, "Kr–C": 14.1, "Molière": 33.1}, "nuclear_stopping": {"Cr on Tc": {"energy_in_the_laboratory_eV": 459, "eV_Å²": {"r²SCAN": 482.0, "ZBL": 560.0}}, "Tc on Cr": {"energy_in_the_laboratory_eV": 865, "eV_Å²": {"r²SCAN": 908.0, "ZBL": 1050.0}}}}, {"energy_eV": 1000, "area_Å²": {"r²SCAN": 1.34, "LDA": 1.34, "PBE0": 1.34, "ωB97M-V": 1.34, "CCSD(T)": 1.35, "ZBL": 1.4, "Kr–C": 1.39, "Molière": 1.64}, "formulas'_errors_in_%_of_r²SCAN's_area": {"ZBL": 4.2, "Kr–C": 3.0, "Molière": 22.3}, "nuclear_stopping": {"Cr on Tc": {"energy_in_the_laboratory_eV": 1531, "eV_Å²": {"r²SCAN": 933.0, "ZBL": 972.0}}, "Tc on Cr": {"energy_in_the_laboratory_eV": 2883, "eV_Å²": {"r²SCAN": 1760.0, "ZBL": 1830.0}}}}, {"energy_eV": 3000, "area_Å²": {"r²SCAN": 0.7, "LDA": 0.698, "PBE0": 0.7, "ωB97M-V": 0.7, "CCSD(T)": 0.701, "ZBL": 0.703, "Kr–C": 0.698, "Molière": 0.803}, "formulas'_errors_in_%_of_r²SCAN's_area": {"ZBL": 0.4, "Kr–C": -0.3, "Molière": 14.6}, "nuclear_stopping": {"Cr on Tc": {"energy_in_the_laboratory_eV": 4593, "eV_Å²": {"r²SCAN": 1460.0, "ZBL": 1460.0}}, "Tc on Cr": {"energy_in_the_laboratory_eV": 8649, "eV_Å²": {"r²SCAN": 2740.0, "ZBL": 2760.0}}}}]}, "electronic_states": {"about": "In r²SCAN. The screening is the energy as a share of the bare nuclei's repulsion. The spin is the excess of electrons with one spin over those with the other, or 2S. Where S² is well over S(S + 1), the determinant mixes several spin states, and its spin needn't be the true ground state's. Other methods' spins are given where their lowest configuration's differs. A dipole is positive if the second atom's end is. The next configuration's energy is over the lowest's, and is given only where one that was run lies within 1 eV. It has to differ in its numbers of σ, π, δ or φ electrons, or of doubly filled orbitals.", "values": [{"distance_Å": 0.25, "screening": 0.177, "electrons": "27 σ, 28 π, 12 δ", "spin": 1, "S²": 0.75, "highest_filled_level_eV": -4.43, "dipole_D": 1.2, "starts_tried": 5}, {"distance_Å": 0.3, "screening": 0.14, "electrons": "28 σ, 27 π, 12 δ", "spin": 1, "S²": 0.77, "highest_filled_level_eV": -6.36, "dipole_D": 2.49, "next_configuration_eV": 0.81, "starts_tried": 7}, {"distance_Å": 0.35, "screening": 0.109, "electrons": "27 σ, 28 π, 12 δ", "spin": 1, "S²": 0.75, "highest_filled_level_eV": -6.51, "dipole_D": 1.44, "next_configuration_eV": 0.54, "starts_tried": 8}, {"distance_Å": 0.4, "screening": 0.0867, "electrons": "27 σ, 28 π, 12 δ", "spin": 1, "S²": 0.76, "highest_filled_level_eV": -5.47, "dipole_D": -0.15, "starts_tried": 13}, {"distance_Å": 0.45, "screening": 0.07, "electrons": "28 σ, 28 π, 11 δ", "spin": 1, "S²": 0.78, "highest_filled_level_eV": -3.98, "dipole_D": -1.7, "starts_tried": 17}, {"distance_Å": 0.5, "screening": 0.057, "electrons": "29 σ, 28 π, 10 δ", "spin": 3, "S²": 3.76, "highest_filled_level_eV": -3.24, "dipole_D": 0.9, "next_configuration_eV": 0.2, "starts_tried": 24}, {"distance_Å": 0.6, "screening": 0.0386, "electrons": "28 σ, 30 π, 9 δ", "spin": 3, "S²": 3.76, "highest_filled_level_eV": -3.2, "dipole_D": -0.5, "next_configuration_eV": 0.04, "starts_tried": 30}, {"distance_Å": 0.7, "screening": 0.0248, "electrons": "30 σ, 29 π, 8 δ", "spin": 1, "S²": 0.78, "highest_filled_level_eV": -2.99, "dipole_D": -1.35, "next_configuration_eV": 0.53, "starts_tried": 18}, {"distance_Å": 0.8, "screening": 0.0156, "electrons": "30 σ, 29 π, 8 δ", "spin": 1, "S²": 0.78, "highest_filled_level_eV": -2.99, "dipole_D": -1.04, "next_configuration_eV": 0.47, "starts_tried": 16}, {"distance_Å": 0.9, "screening": 0.00998, "electrons": "30 σ, 29 π, 8 δ", "spin": 1, "S²": 0.79, "highest_filled_level_eV": -3.16, "dipole_D": -1.07, "next_configuration_eV": 0.46, "starts_tried": 14}, {"distance_Å": 1.0, "screening": 0.00639, "electrons": "30 σ, 29 π, 8 δ", "spin": 1, "S²": 0.81, "highest_filled_level_eV": -3.3, "dipole_D": -1.03, "next_configuration_eV": 0.41, "starts_tried": 14}, {"distance_Å": 1.1, "screening": 0.00404, "electrons": "30 σ, 29 π, 8 δ", "spin": 1, "S²": 0.85, "highest_filled_level_eV": -3.35, "dipole_D": -0.79, "next_configuration_eV": 0.25, "starts_tried": 19}, {"distance_Å": 1.2, "screening": 0.00245, "electrons": "31 σ, 28 π, 8 δ", "spin": 1, "S²": 0.78, "highest_filled_level_eV": -3.05, "dipole_D": -0.63, "next_configuration_eV": 0.09, "starts_tried": 36}, {"distance_Å": 1.3, "screening": 0.00138, "electrons": "30 σ, 28 π, 9 δ", "spin": 1, "S²": 0.79, "highest_filled_level_eV": -2.88, "dipole_D": -0.63, "next_configuration_eV": 0.43, "starts_tried": 39}, {"distance_Å": 1.4, "screening": 0.000677, "electrons": "30 σ, 28 π, 9 δ", "spin": 1, "S²": 0.93, "highest_filled_level_eV": -2.8, "dipole_D": -0.42, "starts_tried": 38}, {"distance_Å": 1.5, "screening": 0.00025, "electrons": "30 σ, 28 π, 9 δ", "spin": 1, "S²": 0.88, "highest_filled_level_eV": -3.11, "dipole_D": -0.26, "starts_tried": 29}, {"distance_Å": 1.6, "screening": 1.16e-05, "electrons": "30 σ, 28 π, 9 δ", "spin": 1, "S²": 1.14, "highest_filled_level_eV": -3.3, "dipole_D": -0.24, "starts_tried": 26}, {"distance_Å": 1.8, "screening": -0.000177, "electrons": "30 σ, 28 π, 9 δ", "spin": 1, "S²": 2.02, "highest_filled_level_eV": -3.25, "dipole_D": -0.38, "next_configuration_eV": 0.65, "starts_tried": 33}]}, "convergence_with_the_basis": [{"distance_Å": 0.4, "r²SCAN_eV": {"double_zeta": 3252.8, "triple_zeta": 3220.7, "quadruple_zeta": 3216.5}, "triple_over_quadruple_in_%": 0.1}, {"distance_Å": 0.8, "r²SCAN_eV": {"double_zeta": 295.2, "triple_zeta": 290.4, "quadruple_zeta": 289.3}, "triple_over_quadruple_in_%": 0.4}, {"distance_Å": 1.2, "r²SCAN_eV": {"double_zeta": 31.0, "triple_zeta": 30.4, "quadruple_zeta": 30.24}, "triple_over_quadruple_in_%": 0.5}, {"distance_Å": 1.5, "r²SCAN_eV": {"double_zeta": 2.63, "triple_zeta": 2.475, "quadruple_zeta": 2.442}, "triple_over_quadruple_in_%": 1.3}], "against_VASP": {"about": "How close VASP's PAW files can come. These are other runs than those above: r²SCAN without spin and with Fermi smearing of 0.3 eV, for the pair and its atoms, so that both codes treat spin and occupations alike. The values are free energies. VASP had its PBE-made files, a cubic box of 11 Å and the stated cutoff. Its error is against PySCF with all electrons, and includes those of its frozen cores, its overlapping spheres, its cutoff and its box, and that of PySCF's basis. The box's reached 3.5% in tests with Cs, at 3 eV. VASP's error is given as a percentage only where the all-electron repulsion is over 3 eV. A null is a run that didn't converge or finish, as VASP's may not where its spheres overlap far.", "values": [{"distance_Å": 0.9, "all_electrons_eV": 157.2, "VASP_eV": {"Cr and Tc at 400 eV": 10.69, "Cr_pv and Tc_pv at 400 eV": 178.3, "Cr_sv_GW and Tc_sv_GW at 900 eV": 209.5}, "error_in_%": {"Cr and Tc at 400 eV": -93.2, "Cr_pv and Tc_pv at 400 eV": 13.4, "Cr_sv_GW and Tc_sv_GW at 900 eV": 33.3}}, {"distance_Å": 1.0, "all_electrons_eV": 87.43, "VASP_eV": {"Cr and Tc at 400 eV": -4.621, "Cr_pv and Tc_pv at 400 eV": 94.66, "Cr_sv_GW and Tc_sv_GW at 900 eV": 111.0}, "error_in_%": {"Cr and Tc at 400 eV": -105.3, "Cr_pv and Tc_pv at 400 eV": 8.3, "Cr_sv_GW and Tc_sv_GW at 900 eV": 27.0}}, {"distance_Å": 1.1, "all_electrons_eV": 46.88, "VASP_eV": {"Cr and Tc at 400 eV": -11.16, "Cr_pv and Tc_pv at 400 eV": 45.69, "Cr_sv_GW and Tc_sv_GW at 900 eV": 55.95}, "error_in_%": {"Cr and Tc at 400 eV": -123.8, "Cr_pv and Tc_pv at 400 eV": -2.5, "Cr_sv_GW and Tc_sv_GW at 900 eV": 19.3}}, {"distance_Å": 1.2, "all_electrons_eV": 22.6, "VASP_eV": {"Cr and Tc at 400 eV": -12.92, "Cr_pv and Tc_pv at 400 eV": 19.73, "Cr_sv_GW and Tc_sv_GW at 900 eV": 26.0}, "error_in_%": {"Cr and Tc at 400 eV": -157.2, "Cr_pv and Tc_pv at 400 eV": -12.7, "Cr_sv_GW and Tc_sv_GW at 900 eV": 15.0}}, {"distance_Å": 1.3, "all_electrons_eV": 8.069, "VASP_eV": {"Cr and Tc at 400 eV": -12.53, "Cr_pv and Tc_pv at 400 eV": 6.499, "Cr_sv_GW and Tc_sv_GW at 900 eV": 9.334}, "error_in_%": {"Cr and Tc at 400 eV": -255.3, "Cr_pv and Tc_pv at 400 eV": -19.4, "Cr_sv_GW and Tc_sv_GW at 900 eV": 15.7}}, {"distance_Å": 1.4, "all_electrons_eV": -0.36, "VASP_eV": {"Cr and Tc at 400 eV": -11.59, "Cr_pv and Tc_pv at 400 eV": -0.381, "Cr_sv_GW and Tc_sv_GW at 900 eV": 0.078}}, {"distance_Å": 1.5, "all_electrons_eV": -4.973, "VASP_eV": {"Cr and Tc at 400 eV": -10.85, "Cr_pv and Tc_pv at 400 eV": -4.16, "Cr_sv_GW and Tc_sv_GW at 900 eV": -4.819}}, {"distance_Å": 1.6, "all_electrons_eV": -7.254, "VASP_eV": {"Cr and Tc at 400 eV": -10.26, "Cr_pv and Tc_pv at 400 eV": -6.28, "Cr_sv_GW and Tc_sv_GW at 900 eV": -7.175}}, {"distance_Å": 1.8, "all_electrons_eV": -8.243, "VASP_eV": {"Cr and Tc at 400 eV": -9.035, "Cr_pv and Tc_pv at 400 eV": -7.748, "Cr_sv_GW and Tc_sv_GW at 900 eV": -8.188}}, {"distance_Å": 2.0, "all_electrons_eV": -7.329, "VASP_eV": {"Cr and Tc at 400 eV": -7.577, "Cr_pv and Tc_pv at 400 eV": -7.185, "Cr_sv_GW and Tc_sv_GW at 900 eV": -7.285}}, {"distance_Å": 2.2, "all_electrons_eV": -6.006, "VASP_eV": {"Cr and Tc at 400 eV": -6.088, "Cr_pv and Tc_pv at 400 eV": -5.946, "Cr_sv_GW and Tc_sv_GW at 900 eV": -5.965}}]}, "notes_on_the_results": {"doubts": ["r²SCAN's lowest free Tc atom has a hybrid of s and dz², where Hartree–Fock's and CCSD(T)'s is d⁵s². So their curves end in unlike atoms, and r²SCAN's last few eV are less sure, as are the formulas' errors against them.", "At 1.4, 1.5, 1.6 Å a coupled-cluster amplitude is over 0.25, so one determinant describes the pair poorly, and MP2 and CCSD(T) are less sure there.", "At 1.2, 1.3, 1.4, 1.5, 1.8 Å MP2 is over 1.5 eV and over 10% from CCSD(T), so its second order isn't enough there."]}, "run_times": ["a free atom's levels in PySCF, in r²SCAN and then Hartree–Fock, to choose its frozen core, 2 runs (1 atoms): 6 to 7 s each on 16 vCPUs (AMD EPYC).", "all-electron runs of a free atom in PySCF: a search of its configurations in r²SCAN, and then LDA, PBE0, ωB97M-V, Hartree–Fock, MP2 and CCSD(T), 2 runs (1 atoms): 36 to 128 s each on 16 vCPUs (AMD EPYC).", "all-electron runs of the pair at each distance in PySCF: a search of its configurations in r²SCAN, and then LDA, PBE0, ωB97M-V, Hartree–Fock, MP2 and CCSD(T) (2 atoms): 5,782 s on 32 vCPUs (AMD EPYC).", "a search of the pair's configurations, in all-electron Hartree–Fock in PySCF (2 atoms): 1,525 s on 16 vCPUs (AMD EPYC).", "all-electron runs of a free atom in PySCF, from each high-spin filling of its s and d orbitals: r²SCAN, LDA, PBE0, ωB97M-V, Hartree–Fock, MP2 and CCSD(T), 2 runs (1 atoms): 90 to 650 s each on 16 vCPUs (AMD EPYC, Intel Xeon).", "all-electron runs of the pair in PySCF, in each method, from its free atoms' Hartree–Fock orbitals (2 atoms): 606 s on 16 vCPUs (AMD EPYC).", "all-electron r²SCAN single points without spin in PySCF, of the pair and its atoms (2 atoms): 281 s on 16 vCPUs (AMD EPYC)."]}